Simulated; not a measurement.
{"formula": "In6IrO12", "space_group": "R-3", "property": "orbital make-up of the electronic states", "method": {"name": "r²SCAN, with Löwdin's projections of the states", "program": "our DFT code", "known_error": "In our tests on 61 crystals, our DFT code and VASP agreed within 0.05 eV on a centre and 1 point on a share nine times in ten, but another choice of orbitals often changes a share by 10 to 60% of itself, and typically moves a centre by 0.1 eV, or by 0.3 for an early metal's d and 0.7 for a metal's p."}, "notes": ["Our DFT code projects the states on free atoms' orbitals, made orthogonal by Löwdin's method, and our own script averages over energy, so counts and shares are approximate.", "A shell's centre is the mean energy of the middle 80% of its filled states, over all its element's atoms, and its marks are the means around their 10% and 90% points. Its count includes its share of the bonds, so a formally empty shell has one too.", "What a shell has below the lowest energy that is counted, as in the 2s bands of N, O and F, is left out, so its count can be short.", "Energies are from the valence-band top, and states are counted down to −12 eV, or −17 for In 5s. A shell may have gaps between its marks, so its centre is a mean and needn't be a level. Weight in a distant band can pull a mark far out, and the centre too.", "The shares of the highest filled and the lowest empty state are means over any states that are degenerate with them. Those within 0.3 eV can differ, since a flatter band nearby can outweigh that state.", "The rest of the states lies in shells that aren't named, such as most elements' outer s, or in no orbital, as between the atoms. Most metals' empty p shells aren't projected on, so their neighbours' counts and shares take in part of that weight.", "These states are calculated without spin–orbit coupling, which would split In 5p and Ir 5d.", "The remaining notes are on the crystal's structure and ground state.", "With spin–orbit coupling a gap in r²SCAN is usually too narrow, so it needn't be nearer the real one than the gap without.", "The magnetic orders were compared without spin–orbit coupling, which is strong on Ir, and can change which is lowest.", "r²SCAN can choose the wrong magnetic order, or give one to a crystal that really has none."], "caution": "The crystal's structure or ground state is in some doubt; see the notes after the results.", "structure": {"cell": {"a": 9.476, "c": 8.977}, "sites": [["In", "18f", 0.0367, 0.2514, 0.6458], ["Ir", "3a", 0, 0, 0], ["O", "18f", 0.0224, 0.2201, 0.3956], ["O", "18f", 0.0252, 0.1834, 0.8849]], "relaxed_in": "r²SCAN", "starting_structure": "a calculated one from the Alexandria database"}, "values": {"filled_shells": {"In 5s": {"electrons_per_atom": 0.5, "centre_eV": -5.13, "lower_mark_eV": -6.6, "upper_mark_eV": -2.9}, "In 5p": {"electrons_per_atom": 0.7, "centre_eV": -3.41, "lower_mark_eV": -5.6, "upper_mark_eV": -1.6}, "Ir 5d": {"electrons_per_atom": 6.0, "centre_eV": -4.71, "lower_mark_eV": -6.7, "upper_mark_eV": -0.4}, "O 2p": {"electrons_per_atom": 4.9, "centre_eV": -2.68, "lower_mark_eV": -5.6, "upper_mark_eV": -0.8}}, "shares_within_0.3_eV_of_the_valence_band_top_percent": {"O 2p": 65, "Ir 5d": 29, "In 5p": 3, "In 5s": 1, "the rest": 3}, "shares_within_0.3_eV_of_the_conduction_band_bottom_percent": {"Ir 5d": 48, "O 2p": 43, "In 5p": 4, "In 5s": 2, "the rest": 2}, "shares_of_the_highest_filled_state_percent": {"O 2p": 67, "Ir 5d": 29, "In 5p": 2, "In 5s": 1, "the rest": 2}, "shares_of_the_lowest_empty_state_percent": {"Ir 5d": 51, "O 2p": 38, "In 5p": 5, "In 5s": 3, "the rest": 2}}, "ground_state": {"method": "r²SCAN", "program": "our DFT code", "energy_above_hull_meV_per_atom": 22, "magnetic_order": "antiferromagnetic"}, "notes_on_the_results": {"notes": ["The remaining notes are on the crystal's structure and ground state.", "The ground state's band edges weren't searched for again with spin–orbit coupling, so its gap with that may be too wide.", "Without a U, the gap in r²SCAN of a compound with moments on an open d shell can be several times too narrow."]}, "run_times": {"this_property": ["Our DFT code, r²SCAN single point with density of states (38 atoms, 60 k-points, 378-point k-mesh for the density of states, spin-polarised): 7.5 min on 16 vCPUs (AMD EPYC)."]}}